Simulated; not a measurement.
{"formula": "Sr2AgAu4Sn3", "space_group": "P-4m2", "property": "relaxed structure and formation energy", "method": {"name": "r²SCAN", "program": "dft", "known_error": "On alloys and other crystals with few anions or none in our tests, it missed measured formation enthalpies by 0.05 eV per atom and volumes by 1.5% on average. Its competing phases and elements may have used any of our builds. Put on one zero, their energies agreed within 0.13 meV per atom in nine of ten, but about one magnetic run in fifty ended in another state."}, "notes": ["A learned potential took the relaxation's first steps, and DFT finished it. No distortion of lower symmetry was looked for, except any that an order of spins or orbitals brings, so the crystal may be unstable against one.", "The values with spin–orbit coupling rest on a further run, with no atom moved. All the others leave it out.", "The hull is built from a list of measured and predicted phases of these elements, in the same method. Most of those were relaxed by a learned potential and then loosely by DFT, which in a few left the potential's cell as it was.", "In our tests the cohesive energies of 22 transition metals missed by 0.4 eV per atom on average, and a compound carries its elements' errors in proportion.", "The states at the Fermi level are averaged over about 0.1 eV.", "A label such as Au1 counts that element's sites, in the structure's order.", "The formation energy is relative to fcc Sr (ferromagnetic in r²SCAN, unlike the real metal; the moments lower that metal by about 8 meV per Sr atom), fcc Ag, fcc Au and grey Sn.", "Our list of phases has no other structure of this formula, so none was compared.", "r²SCAN puts grey tin, the reference for Sn, about 0.1 eV per atom too far below white tin, the metal (against the real difference in Mehl et al., arXiv:2010.07168). So a metal's formation energy can be about 0.1 eV too high for each Sn atom, as our fit to measured intermetallics also finds, with a wide scatter. That changes its energy above the hull only where elemental Sn is a competing phase."], "structure": {"cell": {"a": 4.725, "c": 11.017}, "sites": [["Sr", "2g", 0, 0.5, 0.2527], ["Ag", "1a", 0, 0, 0], ["Au", "1c", 0.5, 0.5, 0.5], ["Au", "1d", 0, 0, 0.5], ["Au", "2g", 0, 0.5, 0.8707], ["Sn", "1b", 0.5, 0.5, 0], ["Sn", "2g", 0, 0.5, 0.6292]], "relaxed_in": "r²SCAN", "before_relaxation": {"source": "a calculated one from the Alexandria database", "space_group": "P-4m2", "cell": {"a": 4.796, "c": 11.004}, "sites": [["Sr", "2g", 0, 0.5, 0.2524], ["Ag", "1a", 0, 0, 0], ["Au", "1c", 0.5, 0.5, 0.5], ["Au", "1d", 0, 0, 0.5], ["Au", "2g", 0, 0.5, 0.8713], ["Sn", "1b", 0.5, 0.5, 0], ["Sn", "2g", 0, 0.5, 0.6279]]}}, "values": {"formation_energy_eV_per_atom": -0.555, "energy_above_hull_meV_per_atom": 3, "cohesive_energy_eV_per_atom": 3.55, "band_gap_eV": 0.0, "states_at_fermi_level_per_eV_per_atom": 0.35, "unenhanced_sommerfeld_coefficient_mJ_per_K2_per_mol_of_atoms": 0.83, "density_g_per_cm3": 9.63, "volume_Å3_per_atom": 24.6, "magnetic_order": "none", "formation_energy_with_spin_orbit_eV_per_atom": -0.563, "band_gap_with_spin_orbit_eV": 0.0, "states_at_fermi_level_with_spin_orbit_per_eV_per_atom": 0.34, "dimensions_of_bonding": 3, "is_polar": false, "nearest_neighbours_Å": {"Au–Sn": 2.66, "Ag–Au": 2.76, "Sr–Sn": 3.59}, "neighbours": {"Sr": "6 Sn (4 at 3.59 and 2 at 3.65 Å), 8 Au at 3.61 Å and 2 Ag at 3.65 Å [1 more Sn at 4.15 Å]", "Ag": "4 Au at 2.76 Å, 4 Sn at 3.34 Å and 4 Sr at 3.65 Å [distorted cuboctahedron]", "Au1 and Au2": "4 Sn at 2.76 Å, 4 Au at 3.34 Å and 4 Sr at 3.61 Å", "Au3": "3 Sn (1 at 2.66 and 2 at 2.76 Å), 2 Ag at 2.76 Å and 4 Sr at 3.61 Å", "Sn1": "4 Au at 2.76 Å, 4 Ag at 3.34 Å and 4 Sr at 3.65 Å [distorted cuboctahedron]", "Sn2": "5 Au (1 at 2.66 and 4 at 2.76 Å) and 4 Sr at 3.59 Å [1 more Sr at 4.15 Å]"}, "lowest_mixture_of_other_formulas": [{"formula": "SrAu2Sn2", "space_group": "P4/nmm", "share_of_atoms": 0.667, "formation_energy_eV_per_atom": -0.585, "structure_is_from": "the Materials Project"}, {"formula": "Ag3Au", "space_group": "Pm-3m", "share_of_atoms": 0.133, "formation_energy_eV_per_atom": -0.059, "structure_is_from": "the Materials Project"}, {"formula": "SrAu2", "space_group": "Imma", "share_of_atoms": 0.1, "formation_energy_eV_per_atom": -0.793, "structure_is_from": "the Materials Project"}, {"formula": "SrAuSn", "space_group": "Pnma", "share_of_atoms": 0.1, "formation_energy_eV_per_atom": -0.815, "structure_is_from": "the Materials Project"}], "energy_above_that_mixture_meV_per_atom": 3}, "notes_on_the_results": {"notes": ["No lower state came from starting with parallel spins."]}, "run_times": {"relaxation_and_ground_state": ["The learned potential PET-MAD, first guess at the structure, which DFT may not use (10 atoms): 15 s on 4 vCPUs (AMD EPYC).", "r²SCAN single point, 5 runs (10 atoms): from 16 s (128 k-points, light settings) to 38 s (128 k-points, spin-polarised, light settings) on 4 vCPUs, summing to 2.2 min.", "r²SCAN relaxation (10 atoms, 192 k-points, 5 steps): 21 s on 16 vCPUs (AMD EPYC).", "r²SCAN single point with band energies (10 atoms, 196 k-points, bands at 101 k-points): 15 s on 16 vCPUs (AMD EPYC).", "r²SCAN single point with density of states (10 atoms, 72 k-points, 576-point k-mesh for the density of states): 62 s on 4 vCPUs (Intel Xeon).", "r²SCAN+SOC single point with density of states (10 atoms, 72 k-points, 576-point k-mesh for the density of states): 34 s on 16 vCPUs (AMD EPYC).", "Together these used 33 vCPU-minutes."]}}